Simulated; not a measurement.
{"formula": "CaAg4In2Ga", "space_group": "R-3m", "property": "plasma frequency and Fermi velocity", "method": {"name": "r²SCAN", "program": "The DFT code and BoltzTraP2 26.3.1", "known_error": "In our tests on 28 metals, its plasma frequencies missed the measured ones by 13% in the median and were mostly too high, most of all in the magnets Fe and FeSn, at 1.7 and 2.6 times the measured."}, "notes": ["BoltzTraP2 interpolated the bands from 1008 irreducible k-points. The sums over the Fermi surface are at 300 K, without spin–orbit coupling. The plasma frequency is Drude's, unscreened. All electrons are taken to have one mean free path λ, which isn't calculated. Correlations that make electrons heavier are left out."], "structure": {"cell": {"a": 4.703, "c": 26.25}, "sites": [["Ca", "3a", 0, 0, 0], ["Ag", "6c", 0, 0, 0.1355], ["Ag", "6c", 0, 0, 0.3987], ["In", "6c", 0, 0, 0.2543], ["Ga", "3b", 0, 0, 0.5]], "relaxed_in": "r²SCAN", "starting_structure": "a calculated one from the Alexandria database"}, "values": {"plasma_frequency_eV": 6.08, "rms_fermi_velocity_1e5_m_per_s": 9.26, "resistivity_times_mean_free_path_1e-16_ohm_m2": 12.6, "lowest_plasma_frequency_eV": 5.38, "highest_plasma_frequency_eV": 6.4, "resistivity_times_mean_free_path_along_best_axis_1e-16_ohm_m2": 11.4, "resistivity_times_mean_free_path_along_worst_axis_1e-16_ohm_m2": 16.0}, "ground_state": {"method": "r²SCAN", "program": "dft", "energy_above_hull_meV_per_atom": 136, "magnetic_order": "none"}, "notes_on_the_results": {"notes": ["The plasma frequency is 6.40 eV in the ab plane and 5.38 along c, with a root mean square of 6.08. On their own k-mesh, these sums have 0.35 states per eV and atom at the Fermi level.", "The resistivity times λ is 11.4 × 10⁻¹⁶ Ω m² in the ab plane and 16.0 along c, with a harmonic mean of 12.6."]}, "run_times": {"this_property": ["r²SCAN single point with band energies (8 atoms, 338 k-points, bands at 58 k-points): 11 s on 4 vCPUs (AMD EPYC).", "r²SCAN single point with band energies, 6 runs (8 atoms, 338 k-points): from 10 s to 41 s (both of those: bands at 320 k-points) on 16 vCPUs, summing to 1.9 min.", "BoltzTraP2, band interpolation and Boltzmann transport, 4 runs (8 atoms, 6 bands): from 11 s (144 irreducible k-points) to 19 s (1,008 irreducible k-points) on 4 vCPUs (AMD EPYC), summing to 54 s.", "Together these used 35 vCPU-minutes."]}}